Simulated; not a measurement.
{"formula": "C6H5NO4S", "space_group": "P2_1/c", "property": "Bader charges", "method": {"name": "r²SCAN+rVV10, with Bader's analysis of the density", "program": "our DFT code", "known_error": "In our tests on over 100 crystals, our DFT code's and VASP's mean charges of an element differed by 0.01 e in the median, and by about 0.3 e at most, in perchlorates, where our DFT code's match a calculation with all the electrons."}, "notes": ["Sites are numbered by element in the order of the structure's list, and are given only where an element's atoms differ by 0.05 e or more.", "A Bader charge is not an oxidation state: in a salt it's usually smaller, and in an alloy it also counts how the atoms share the space.", "Our own script averages the atoms' charges, and gives any maximum of the density on a bond between two like atoms of a non-metal or metalloid to those atoms.", "The remaining notes are on the crystal's structure and ground state.", "In a crystal of molecules, the gap in r²SCAN+rVV10 was typically 35 to 45% narrower than by G₀W₀ in our tests."], "structure": {"cell": {"a": 4.637, "b": 5.701, "c": 26.866, "beta": 94.94}, "sites": [["C", "4e", 0.0484, 0.1604, 0.3713], ["C", "4e", 0.1444, 0.02, 0.6183], ["C", "4e", 0.1526, 0.1398, 0.325], ["C", "4e", 0.1559, 0.2536, 0.0392], ["C", "4e", 0.1801, 0.1723, 0.6586], ["C", "4e", 0.2808, 0.0447, 0.5703], ["H", "4e", 0.1096, 0.1971, 0.8966], ["H", "4e", 0.2068, 0.0686, 0.9818], ["H", "4e", 0.2513, 0.6157, 0.0481], ["H", "4e", 0.305, 0.2545, 0.3088], ["H", "4e", 0.514, 0.0745, 0.5762], ["O", "4e", 0.0613, 0.6461, 0.4508], ["O", "4e", 0.2982, 0.2084, 1.0001], ["O", "4e", 0.3744, 0.0231, 0.2042], ["O", "4e", 0.4773, 0.0597, 0.1269], ["N", "4e", 0.3532, 0.1258, 0.1633], ["S", "4e", 0.0156, 0.5957, 0.7924]], "relaxed_in": "r²SCAN+rVV10", "starting_structure": "a measured one from the Crystallography Open Database"}, "values": {"mean_charges_e": {"C": 0.28, "H": 0.23, "O": -0.88, "N": 0.26, "S": 0.44}, "charges_of_unlike_sites_e": {"C1": 0.02, "C2": 0.06, "C3": -0.29, "C4": 1.68, "C5": 0.16, "C6": 0.02, "H1": 0.11, "H2": 0.66, "H3": 0.08, "H4": 0.18, "H5": 0.12, "O1": -1.26, "O2": -1.23, "O3": -0.52, "O4": -0.5}, "mean_basin_volumes_Å3": {"C": 9.1, "H": 4.9, "O": 16.6, "N": 7.2, "S": 23.4}}, "ground_state": {"method": "r²SCAN+rVV10", "program": "our DFT code", "energy_above_hull_meV_per_atom": 391, "magnetic_order": "none"}, "notes_on_the_results": {"notes": ["The remaining notes are on the crystal's structure and ground state.", "Its volume ends 5% smaller than in the measured structure from which it began. The calculation leaves out thermal and zero-point expansion."]}, "run_times": {"this_property": ["Our DFT code, r²SCAN+rVV10 single point with Bader charges (68 atoms, 60 k-points): 23 s on 16 vCPUs (AMD EPYC)."]}}